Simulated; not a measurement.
{"formula": "C7H16N2O9", "space_group": "P2_12_12", "property": "Bader charges", "method": {"name": "r²SCAN+rVV10, with Bader's analysis of the density", "program": "our DFT code", "known_error": "In our tests on over 100 crystals, our DFT code's and VASP's mean charges of an element differed by 0.01 e in the median, and by about 0.3 e at most, in perchlorates, where our DFT code's match a calculation with all the electrons."}, "notes": ["Sites are numbered by element in the order of the structure's list, and are given only where an element's atoms differ by 0.05 e or more.", "A Bader charge is not an oxidation state: in a salt it's usually smaller, and in an alloy it also counts how the atoms share the space.", "Our own script averages the atoms' charges, and gives any maximum of the density on a bond between two like atoms of a non-metal or metalloid to those atoms.", "The remaining notes are on the crystal's structure and ground state.", "In a crystal of molecules, the gap in r²SCAN+rVV10 was typically 35 to 45% narrower than by G₀W₀ in our tests."], "caution": "The crystal's structure or ground state is in some doubt; see the notes after the results.", "structure": {"cell": {"a": 6.253, "b": 16.39, "c": 5.609}, "sites": [["C", "2a", 0, 0, 0.1056], ["C", "4c", 0.1398, 0.9476, 0.9462], ["C", "4c", 0.1712, 0.6885, 0.2834], ["C", "4c", 0.1923, 0.7259, 0.5353], ["H", "4c", 0.0599, 0.5428, 0.4712], ["H", "4c", 0.0459, 0.9035, 0.8458], ["H", "4c", 0.0991, 0.0388, 0.2199], ["H", "4c", 0.0689, 0.3891, 0.0255], ["H", "4c", 0.1385, 0.437, 0.7753], ["H", "4c", 0.1955, 0.7005, 0.8703], ["H", "4c", 0.225, 0.9861, 0.8194], ["H", "4c", 0.2462, 0.847, 0.1494], ["O", "2b", 0, 0.5, 0.5748], ["O", "4c", 0.1343, 0.6139, 0.2612], ["O", "4c", 0.1895, 0.6716, 0.7063], ["O", "4c", 0.1916, 0.7385, 0.1148], ["O", "4c", 0.2085, 0.7994, 0.5627], ["N", "4c", 0.1968, 0.402, 0.9152]], "relaxed_in": "r²SCAN+rVV10", "starting_structure": "a measured one from the Crystallography Open Database"}, "values": {"mean_charges_e": {"C": 1.08, "H": 0.38, "O": -1.25, "N": -1.17}, "charges_of_unlike_sites_e": {"C1": 0.01, "C2": 0.31, "C3": 1.77, "C4": 1.71, "H1": 0.64, "H2": 0.08, "H3": 0.04, "H4": 0.49, "H5": 0.51, "H6": 0.66, "H7": 0.06, "H8": 0.52}, "mean_basin_volumes_Å3": {"C": 6.3, "H": 3.6, "O": 17.0, "N": 13.0}}, "ground_state": {"method": "r²SCAN+rVV10", "program": "our DFT code", "energy_above_hull_meV_per_atom": 110, "magnetic_order": "none"}, "notes_on_the_results": {"notes": ["The basins leave out 2% of the cell, where the density is under 0.001 electrons per bohr³.", "The remaining notes are on the crystal's structure and ground state.", "Its volume ends 7% smaller and its cell's a ends 8% shorter than in the measured structure from which it began. The calculation leaves out thermal and zero-point expansion."]}, "run_times": {"this_property": ["Our DFT code, r²SCAN+rVV10 single point with Bader charges (68 atoms, 72 k-points): 36 s on 16 vCPUs (AMD EPYC)."]}}